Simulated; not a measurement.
{"formula": "TiPN3", "space_group": "P-1", "property": "band gap under pressure", "method": {"name": "r²SCAN, from cells of slightly less and more volume with the shape and atoms relaxed, at 0 K", "program": "dft", "known_error": "In our tests of r²SCAN on nine mostly stiff crystals without moments, the gap's dE/d ln V was on average 1.0 eV from the measured one and its dE/dP 7 meV per GPa, though a soft crystal's error per GPa can be many times that."}, "caution": "Some of these results are doubtful; see the notes after them.", "structure": {"cell": {"a": 2.851, "b": 5.626, "c": 6.397, "alpha": 100.5, "beta": 102.76, "gamma": 90.84}, "sites": [["Ti", "2i", 0.187, 0.3067, 0.3182], ["P", "2i", 0.4204, 0.2132, 0.8234], ["N", "2i", 0.0048, 0.7469, 0.0305], ["N", "2i", 0.3463, 0.4125, 0.6608], ["N", "2i", 0.3568, 0.9314, 0.6971]], "relaxed_in": "r²SCAN", "starting_structure": "a calculated one from the Alexandria database"}, "values": {"gap_slope_with_pressure_meV_per_GPa": null, "gap_slope_with_log_volume_eV": null, "least_direct_gap_slope_with_log_volume_eV": null, "hydrostatic_bulk_modulus_GPa": 228}, "ground_state": {"method": "r²SCAN", "program": "dft", "energy_above_hull_meV_per_atom": 109, "band_gap_eV": 0.86, "magnetic_order": "none"}, "notes_on_the_results": {"notes": ["With 2% less and more volume (steps of 0.02 in ln V), and the shape and atoms relaxed, the pressure changes by +4.77 and −4.36 GPa, which is a bulk modulus of 228 GPa. Each 1% of volume changes a by 0.23%, b by 0.31% and c by 0.44%, and the angles too.", "The r²SCAN gap changes by −69 meV when squeezed and by +51 meV when stretched. Those make no single slope. The squeezed side alone gives a dE/d ln V of 3.43 eV and the stretched side 2.55, and neither counts as a result.", "The least direct gap changes by −13 meV when squeezed and by −30 meV when stretched. Those make no single slope. The squeezed side alone gives a dE/d ln V of 0.65 eV and the stretched side −1.48, and neither counts as a result.", "The remaining notes are on the crystal's structure and ground state.", "The crystal lies 109 meV per atom above another structure of this formula, one from our own calculations in space group C2/c.", "At its size, the gap in r²SCAN is typically 20 to 40% too narrow, by our tests, and can be under half the real one."]}, "run_times": {"this_property": ["r²SCAN relaxation in a fixed cell, 9 runs (10 atoms, 390 k-points): from 10 s (1 step) to 28 s (6 steps) on 16 vCPUs (Intel Xeon), summing to 3.0 min.", "r²SCAN single point with band energies, 3 runs (10 atoms, bands at 131 k-points): from 7 s (240 k-points) to 10 s (256 k-points) on 16 vCPUs (Intel Xeon), summing to 25 s.", "Together these used 54 vCPU-minutes."]}}